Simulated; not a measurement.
{"formula": "ZrPt12In3", "space_group": "P4/mmm", "property": "relaxed structure and formation energy", "method": {"name": "r²SCAN", "program": "our DFT code", "known_error": "On alloys and other crystals with few anions or none in our tests, it missed measured formation enthalpies by 0.05 eV per atom and volumes by 1.5% on average. Its competing phases and elements may have used any of our builds. Put on one zero, their energies agreed within 0.13 meV per atom in nine of ten, but about one magnetic run in fifty ended in another state."}, "notes": ["A learned potential took the relaxation's first steps, and DFT finished it. No distortion of lower symmetry was looked for, except any that an order of spins or orbitals brings, so the crystal may be unstable against one.", "The values with spin–orbit coupling rest on a further run, with no atom moved. All the others leave it out. In our tests on six compounds, our DFT code and VASP differed by 0.01 eV per atom on average in the coupling's effect on the formation energy.", "The hull is built from a list of measured and predicted phases of these elements, in the same method. Most of those were relaxed by a learned potential and then loosely by DFT, which in a few left the potential's cell as it was.", "In our tests the cohesive energies of 22 transition metals missed by 0.4 eV per atom on average, and a compound carries its elements' errors in proportion.", "The states at the Fermi level are averaged over about 0.1 eV.", "A label such as Pt1 counts that element's sites, in the structure's order.", "The formation energy is relative to ω-Zr (lower in r²SCAN than its usual form), fcc Pt and tetragonal In.", "Our list of phases has no other structure of this formula, so none was compared."], "structure": {"cell": {"a": 4.019, "c": 16.041}, "sites": [["Zr", "1a", 0, 0, 0], ["Pt", "1c", 0.5, 0.5, 0], ["Pt", "1d", 0.5, 0.5, 0.5], ["Pt", "2h", 0.5, 0.5, 0.2495], ["Pt", "4i", 0, 0.5, 0.1232], ["Pt", "4i", 0, 0.5, 0.3753], ["In", "1b", 0, 0, 0.5], ["In", "2g", 0, 0, 0.252]], "relaxed_in": "r²SCAN", "before_relaxation": {"source": "a calculated one from the Alexandria database", "space_group": "P4/mmm", "cell": {"a": 4.054, "c": 16.156}, "sites": [["Zr", "1a", 0, 0, 0], ["Pt", "1c", 0.5, 0.5, 0], ["Pt", "1d", 0.5, 0.5, 0.5], ["Pt", "2h", 0.5, 0.5, 0.2492], ["Pt", "4i", 0, 0.5, 0.1229], ["Pt", "4i", 0, 0.5, 0.375], ["In", "1b", 0, 0, 0.5], ["In", "2g", 0, 0, 0.2515]]}}, "values": {"formation_energy_eV_per_atom": -0.627, "energy_above_hull_meV_per_atom": 0, "cohesive_energy_eV_per_atom": 5.69, "band_gap_eV": 0.0, "states_at_fermi_level_per_eV_per_atom": 0.64, "unenhanced_sommerfeld_coefficient_mJ_per_K2_per_mol_of_atoms": 1.52, "density_g_per_cm3": 17.8, "volume_Å3_per_atom": 16.19, "magnetic_order": "none", "formation_energy_with_spin_orbit_eV_per_atom": -0.594, "band_gap_with_spin_orbit_eV": 0.0, "states_at_fermi_level_with_spin_orbit_per_eV_per_atom": 0.56, "dimensions_of_bonding": 3, "is_polar": false, "nearest_neighbours_Å": {"Pt–In": 2.82, "Pt–Pt": 2.82, "Zr–Pt": 2.82}, "neighbours": {"Zr": "12 Pt (8 at 2.82 and 4 at 2.84 Å) [cuboctahedron]", "Pt1": "8 Pt at 2.82 Å and 4 Zr at 2.84 Å [cuboctahedron]", "Pt2, Pt3 and Pt5": "8 Pt at 2.84 to 2.85 Å and 4 In at 2.82 to 2.84 Å [cuboctahedron]", "Pt4": "2 Zr at 2.82 Å, 8 Pt (2 at 2.82, 4 at 2.84 and 2 at 2.85 Å) and 2 In at 2.88 Å [cuboctahedron]", "In1 and In2": "12 Pt at 2.82 to 2.88 Å [cuboctahedron]"}, "shortest_distances_of_other_pairs_Å": {"In–In": 3.98}, "lowest_mixture_of_other_formulas": [{"formula": "ZrPt9In2", "space_group": "P4/mmm", "share_of_atoms": 0.75, "formation_energy_eV_per_atom": -0.692, "structure_is_from": "Alexandria"}, {"formula": "Pt3In", "space_group": "Pm-3m", "share_of_atoms": 0.25, "formation_energy_eV_per_atom": -0.433, "structure_is_from": "the Materials Project"}], "energy_above_that_mixture_meV_per_atom": 0}, "notes_on_the_results": {"notes": ["The relaxed crystal is itself among the listed phases, one from Alexandria.", "No lower state came from starting with parallel or opposed spins."]}, "run_times": {"relaxation_and_ground_state": ["The learned potential PET-MAD, first guess at the structure, which DFT may not use (16 atoms): 9 s on 4 vCPUs (Intel Xeon).", "Our DFT code, r²SCAN single point, 13 runs (16 atoms): from 12 s (144 k-points, light settings) to 39 s (144 k-points, spin-polarised, light settings) on 4 vCPUs, summing to 5.8 min.", "Our DFT code, r²SCAN single point (16 atoms, 864 k-points): 20 s on 16 vCPUs (AMD EPYC).", "Our DFT code, r²SCAN relaxation (16 atoms, 243 k-points, 4 steps): 11 s on 16 vCPUs (AMD EPYC).", "Our DFT code, r²SCAN single point with band energies (16 atoms, 196 k-points, bands at 103 k-points): 14 s on 16 vCPUs (AMD EPYC).", "Our DFT code, r²SCAN single point with density of states (16 atoms, 98 k-points, 784-point k-mesh for the density of states): 21 s on 16 vCPUs (Intel Xeon).", "Our DFT code, r²SCAN+SOC single point with density of states (16 atoms, 98 k-points, 784-point k-mesh for the density of states): 2.1 min on 16 vCPUs (Intel Xeon).", "Together these used 76 vCPU-minutes."]}}